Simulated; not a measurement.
{"step": "AlH(CH3)2I* → Al(CH3)2I* + H*", "face": "Al₃Ta(110)", "about": "Part of a network of reactions for the thermal atomic layer deposition of Al3Ta on itself. The slab was cut from the crystal at rev-vdW-DF2's lattice (a = 3.846, c = 8.550 Å), and is 8.1 Å thick, with its lowest 57% of atoms held and Al outermost. In rev-vdW-DF2 it had the lowest surface energy of 23 endings of 9 low-index faces that aren't polar, each in its smallest cell, at chemical potentials midway between those of the film's equilibria with its two neighbouring solids. In rev-vdW-DF2's tests of this slab with Cl, CO and an adatom, a finer k-mesh than the energies' moved an energy of adsorption by up to 0.01 eV (0.7%), a wider cell (where the site was the same) by 0.01 eV (0.6%), and more held layers by 0.04 eV (2.3%), where the percentages are of those energies' mean size.", "method": "Plane-wave PAW DFT in our DFT code. rev-vdW-DF2 made the structures and vibrations, from starts that learned potentials proposed, and r²SCAN+rVV10, optB88-vdW and RPBE are single points on those structures. optB88-vdW is close kin to rev-vdW-DF2, so their agreement shows little, and RPBE has no dispersion, so it binds large fragments too weakly. A star marks what is adsorbed. Each fragment is alone in its cell on a clean face, where a film that grows is crowded and rough. Energies are electronic, with no zero-point energy unless they say so. The slab is Al66Ta18, with its lowest 48 atoms held, in a cell of 1.40 nm² by 27.5 Å, with a dipole correction. Its k-mesh is 2×2 shifted for structures and 3×3 for energies, which are extrapolated from a Gaussian smearing of 0.2 eV. Each energy had a search for lower electronic states. rev-vdW-DF2's also tested for a magnet, and the other methods have spin only where it found one. Wavenumbers are with the slab held still, so by the reduced mass the stretch of a bond to one of its atoms is too low, by up to about half where that atom is much the lighter. Reactants and products are each at their lowest found, and apart, from runs that aren't among those timed here. Atoms count as bonded within 1.22 times the sum of their covalent radii plus 0.1 Å, and hollows of different stacking aren't told apart.", "search": "The learned potential PET-MAD began 18 scans and 40 guesses with the bonds half made, and refined the lowest, which it also tried at 24 other places. Another learned potential climbed from 32 copies of the lowest tops. DFT tried 1 of the lowest paths, and a lower one may exist. Moves between sites and conformers are taken to be faster than the step. One calculator jumped between all these structures, which is the likely cause of any warning on its trajectory's energy.", "known_errors": ["Against 15 barriers of small molecules on Ru, Rh, Ir and NiAl, derived from measurements (three are those of functionals that match molecular beams, one of them RPBE), the mean absolute error was 0.41 eV (46% of the mean size) in rev-vdW-DF2, 0.50 (55%) in r²SCAN+rVV10, 0.35 (39%) in optB88-vdW and 0.16 (18%) in RPBE. On average rev-vdW-DF2 put the 7 from the gas 0.56 eV (77%) too low, the 5 splittings on the surface 0.29 eV (31%) too low and the 3 recombinations 0.28 eV (22%) too high. In rev-vdW-DF2, 29 differences between them of over 0.2 eV (0.87 on average) were 58% off, and 86% had the right sign. So rev-vdW-DF2 missed our pass mark (0.2 eV and 25%, with differences under 50% off and 85% right in sign). RPBE met it. Trends between faces are barely tested. No measured case had a halogen, a precursor or a large ligand, or was on Mo or a silicide.", "In all 26 whole reactions that were checked against tabulated enthalpies (of metal halides, carbonyls and RuO₄), all four methods put the way from the gaseous precursor to the film too far uphill, by a mean 1.6 to 1.9 eV a molecule (47% to 57% of the mean size). Their spread doesn't show this error, and how it's shared among the steps is unknown.", "A random 162 steps were searched again on PET-MAD alone, about three times as hard and from another seed. In rev-vdW-DF2 its top was over 0.1 eV lower (about 14% of a typical barrier) in 24, and that much higher in 11. Only 10 of the lower ones were converged saddles that lead to the products, and those were at most 0.5 eV lower.", "As a test of the program alone, VASP made r²SCAN+rVV10 single points on the same structures for 1099 steps of smaller fragments without spin. Its barriers differed from our DFT code's by a mean 0.004 eV (0.6% of their mean size), and by at most 0.03."], "outcome": "The top is a saddle that was converged on DFT's forces, with a negative curvature along its mode. DFT relaxations from its two sides gave the structures before and after it. Those could stop at 0.05 eV/Å, so either may be a shelf and no true minimum. The saddle's mode hardly changes the reacting Al–H distance, so it's mainly another motion, such as a turn, a slide or an approach to the slab.", "top_above_the_reactants_eV": {"rev-vdW-DF2": 0.48, "r²SCAN+rVV10": 0.39, "optB88-vdW": 0.67, "RPBE": 0.87, "range": "0.48 eV, 80% of their mean size (0.28 eV without RPBE)"}, "reaction_energy_eV": {"rev-vdW-DF2": 0.02, "r²SCAN+rVV10": -0.1, "optB88-vdW": 0.18, "RPBE": 0.27, "range": "0.37 eV, 260% of their mean size (0.28 eV without RPBE)", "signs": "differ"}, "rates": {"about": "By transition-state theory, at kT/h over the highest in free energy of the top and the two sides, with no tunnelling, diffusion or count of equivalent paths. Where two fragments meet, a constant is per site, and is to be multiplied by both coverages. The adsorbate's atoms vibrate harmonically on a rigid slab, with imaginary modes and those under 50 cm⁻¹ raised to that, which understates the entropy of what is loosely bound.", "°C": [200, 300, 400], "forward": {"rev-vdW-DF2_zero_point_change_to_the_top_eV": 0.0, "rev-vdW-DF2_prefactor_over_the_top_at_300_°C_per_s": "8.1e+10", "log10_rate_constant_per_s": {"rev-vdW-DF2": [5.9, 6.7, 7.3], "r²SCAN+rVV10": [6.8, 7.5, 8.0], "optB88-vdW": [3.9, 5.1, 5.9], "RPBE": [1.7, 3.3, 4.4], "range": [5.1, 4.2, 3.6], "range_without_RPBE": [2.9, 2.4, 2.1]}}, "backward": {"rev-vdW-DF2_zero_point_change_to_the_top_eV": 0.04, "rev-vdW-DF2_prefactor_over_the_top_at_300_°C_per_s": "6.4e+11", "log10_rate_constant_per_s": {"rev-vdW-DF2": [6.5, 7.4, 8.0], "r²SCAN+rVV10": [6.1, 7.1, 7.8], "optB88-vdW": [6.2, 7.1, 7.8], "RPBE": [5.0, 6.2, 7.0], "range": [1.5, 1.2, 1.0], "range_without_RPBE": [0.4, 0.3, 0.2]}}}, "in_rev-vdW-DF2": {"apart": {"AlH(CH3)2I*": "H to 1 Al; I to 1 Al", "Al(CH3)2I*": "Al to 3 Al and 1 Ta; C to 1 Al; I to 1 Al", "H*": "H to 2 Al"}, "along_the_path": {"before": {"eV_against_the_top_on_the_structures_mesh": -0.16, "parting_Al1–H10_Å": 1.9, "bonded": "Al to 2 Al and 1 Ta; C to 1 Al; H to 1 Al and 1 Ta; I to 1 Al"}, "top": {"eV_against_the_top_on_the_structures_mesh": 0.0, "parting_Al1–H10_Å": 2.6, "bonded": "Al to 2 Al and 1 Ta; C to 1 Al; H to 2 Al and 1 Ta"}, "after": {"eV_against_the_top_on_the_structures_mesh": -0.08, "parting_Al1–H10_Å": 2.71, "bonded": "Al to 2 Al and 1 Ta; C to 1 Al; H to 2 Al and 1 Ta; I to 1 Al"}}, "at_the_top": {"bonds_to_the_slab_Å": {"Al1–Al(s)": [2.64, 2.99], "Al1–Ta(s)": [2.86], "C6–Al(s)": [2.14], "H10–Al(s)": [1.84, 1.88], "H10–Ta(s)": [1.88]}, "own_bonds_Å": {"Al1–C2": 1.99, "Al1–C6": 2.27, "Al1–I11": 2.68}, "bader_charge_e": -1.58, "bader_charges_e": {"Al1": 1.58, "C2": -0.71, "C6": -0.89, "I11": -0.7}, "work_function_eV": {"clean": 4.01, "with_it": 4.24}, "d_band_centre_of_the_bonded_atoms_when_clean_eV": 0.47, "largest_move_of_a_slab_atom_Å": 0.19, "wavenumbers_cm-1": "17i 40 65 79 136 152 168 178 200 234 254 269 381 549 580 627 640 668 681 928 1171 1203 1379 1380 1392 1398 1408 2885 2907 2936 2977 2986 3008", "structure_Å": "Al1 0.00 0.00 1.59; C2 -1.23 1.01 2.79; H3 -1.04 2.10 2.84; H4 -1.06 0.63 3.82; H5 -2.29 0.85 2.54; C6 -0.74 -2.03 2.30; H7 0.01 -1.73 3.06; H8 -0.58 -3.12 2.23; H9 -1.74 -1.87 2.75; H10 1.94 0.62 -0.02; I11 2.35 0.21 2.87; Ta(s) 0.55 0.17 -1.20; Al(s) -0.84 2.37 -0.02; Al(s) -0.85 -2.06 0.16; Al(s) 3.32 0.10 -1.18; Al(s) 1.87 2.46 0.08"}}, "run_times": ["a search for a fragment's poses with the learned potential PET-MAD (95 atoms): 520 s on 16 vCPUs (Intel Xeon).", "a search for a step's saddles with the learned potential PET-MAD (95 atoms): 722 s on 16 vCPUs (AMD EPYC).", "rev-vdW-DF2 search for a saddle and its ends in our DFT code, with the learned potential PET-MAD choosing the steps, 2 runs (95 atoms): 136 to 2,536 s each on 16 vCPUs (AMD EPYC, Intel Xeon).", "rev-vdW-DF2 relaxation of a slab in our DFT code (84 atoms): 35 s on 16 vCPUs (AMD EPYC).", "rev-vdW-DF2 single point on a slab in our DFT code, with a search for lower electronic states, 3 runs (84 to 95 atoms): 17 to 802 s each on 16 vCPUs (AMD EPYC, Intel Xeon).", "r²SCAN+rVV10 single point on a slab in our DFT code, with a search for lower electronic states, 2 runs (84 to 95 atoms): 101 to 152 s each on 16 vCPUs (AMD EPYC).", "optB88-vdW single point on a slab in our DFT code, with a search for lower electronic states, 2 runs (84 to 95 atoms): 38 to 181 s each on 16 vCPUs (AMD EPYC, Intel Xeon).", "RPBE single point on a slab in our DFT code, with a search for lower electronic states, 2 runs (84 to 95 atoms): 43 to 60 s each on 16 vCPUs (AMD EPYC).", "searches for saddles and their ends with a learned potential, and not DFT (95 atoms): 25 s on one shared H100.", "rev-vdW-DF2 force constants of an adsorbate by finite differences in our DFT code, 2 runs (95 atoms): 820 to 1,119 s each on 16 vCPUs (AMD EPYC, Intel Xeon)."]}